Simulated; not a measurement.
{"formula": "CsFeCrCl6", "space_group": "C2", "property": "magnetic ground state among collinear orders", "method": {"name": "r²SCAN+U+rVV10 (U = 2.5 eV on Fe and 1 eV on Cr)", "program": "dft", "known_error": "On oxides and halides with a U in our tests, it told rightly whether a magnet has a net moment or is an antiferromagnet in 158 of 184, missed measured ordered moments by 0.3 μB on average, and gave an order to 10 of 11 that really have none. Its competing phases and elements may have used any of our builds. Put on one zero, their energies agreed within 0.13 meV per atom in nine of ten, but about one magnetic run in fifty ended in another state."}, "notes": ["The moments are spins alone, and a site's is that within a sphere whose radius is about 0.4 of its atom's shortest bond.", "A label such as Cl3 counts that element's sites, in the structure's order.", "The crystal's structure is within 0.1 Å of space group P312.", "In our tests on five chlorides and bromides, the gap in r²SCAN with a U was up to 1.5 eV too narrow.", "With a U, an order of the d orbitals can distort a crystal far more than it really does."], "caution": "Some of these results are doubtful; see the notes after them.", "structure": {"cell": {"a": 6.259, "b": 10.855, "c": 7.801, "beta": 90.07}, "sites": [["Cs", "2a", 0, 0, 0], ["Fe", "2b", 0, 0.3328, 0.5], ["Cr", "2b", 0, 0.6669, 0.5], ["Cl", "4c", 0.1352, 0.5068, 0.6744], ["Cl", "4c", 0.1699, 0.813, 0.6765], ["Cl", "4c", 0.1915, 0.178, 0.6737]], "relaxed_in": "r²SCAN+U+rVV10 (U = 2.5 eV on Fe and 1 eV on Cr)", "starting_structure": "a calculated one from the Alexandria database"}, "values": {"magnetic_order": "antiferromagnetic", "kind_of_order_is_decided_in_this_method": true, "net_moment_μB_per_formula_unit": 0.0, "site_moments_μB": {"Fe": [3.61, -3.61], "Cr": [2.74, -2.74], "Cl3": [0.05, -0.05], "Cl2": [0.04, -0.04]}, "list_of_orders": [{"order": "the ground state's order (spins opposed in all of the Cr–Fe pairs at 3.61 Å, none at 3.63 Å and all of the Fe–Fe pairs at 7.80 Å)", "energy_meV_per_magnetic_atom": -4.6}, {"order": "spins opposed in all of the Cr–Fe pairs at 3.61 Å, none at 3.63 Å and none of the Fe–Fe pairs at 7.80 Å", "energy_meV_per_magnetic_atom": -4.6}, {"order": "spins opposed in half of the Cr–Fe pairs at 3.61 Å, none at 3.63 Å and all of the Fe–Fe pairs at 7.80 Å", "energy_meV_per_magnetic_atom": -2.9}, {"order": "Cr opposed to Fe (spins opposed in all of the Cr–Fe pairs at 3.61 Å, all at 3.63 Å and none of the Fe–Fe pairs at 7.80 Å)", "energy_meV_per_magnetic_atom": -2.9}, {"order": "parallel spins", "energy_meV_per_magnetic_atom": 0}]}, "ground_state": {"method": "r²SCAN+U+rVV10", "program": "dft", "energy_above_hull_meV_per_atom": 40}, "notes_on_the_results": {"notes": ["By their coarse meshes of k-points, the list's energies can be several meV off.", "The crystal's relaxation began in space group P312 with 9 atoms in the primitive cell, and didn't keep that symmetry.", "Spins are opposed in all of the Cr–Fe pairs at 3.61 Å and in none at 3.63 Å.", "This is the lowest state found from 13 collinear starts. The list's distances and energies, per Fe or Cr atom, are from rougher runs with fewer k-points, on the structure relaxed from parallel spins. With the full k-points, and relaxed only where that promised a gain, this state lies 4.6 meV per Fe or Cr atom below parallel spins. Relaxing this order promised next to no gain, so its structure is the one to which the parallel start relaxed. The list leaves out further states, from −2.9 up.", "The electrons with a U may settle in several states, and this is the lowest that a search found in this cell. The orbitals with a U have less symmetry than the starting structure, and the atoms were free to follow."]}}